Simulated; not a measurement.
{"formula": "W3MoTe6Se2", "space_group": "P-6m2", "property": "lattice thermal conductivity", "of": {"temperature_K": 300}, "method": {"name": "the phonons' Boltzmann equation with three-phonon, four-phonon and isotope scattering, and wave-like tunnelling between branches, on forces from r²SCAN+rVV10", "program": "The DFT code, phono3py 4.13 and FourPhonon 1.3, with our own scripts for the force constants", "known_error": "In our test of r²SCAN+rVV10 near 300 K on 14 crystals of layers or chains, and none of molecules, it was typically a factor of 1.4 from the measured value, and mostly too high."}, "notes": ["The conductivity is a mean over directions, for the perfect lattice as it is at 0 K, whether or not that survives to this temperature.", "Across weak bonds the value is the least sure: in three layered crystals, other random supercells moved it by 11 to 24%, and the ratio of the best direction to the worst by up to 37%.", "The strongest bonds set the cubic forces' share, which says little of a loosely held atom.", "The carriers' medians are weighted by the heat that each mode carries, and that of the free path needn't be the product of the other two. These medians follow whichever modes still carry the heat, so more scattering can raise them.", "The carriers' speed along a direction is only its part that way, and the figures that name no direction are of the mean.", "Branches are counted from the lowest at each wavevector.", "The phonons' mesh has 675 wavevectors, and a listed mode's share of the heat is that of all its equivalent wavevectors together. The modes nearest Γ also stand for the longer waves that the mesh misses, so their shares, and those of the lowest frequencies, depend on the mesh.", "The grains' walls are taken to scatter every phonon. The values by axis within one grain include tunnelling.", "The crystal is taken as perfectly ordered, and any mixing of its elements on one kind of site, as in a solid solution, would usually lower the conductivity, and greatly if their masses differ widely.", "An element's sites are numbered in the order in which the structure lists them.", "Wavevectors q are in the reciprocal axes of the conventional cell.", "The values leave out spin–orbit coupling.", "The remaining notes are on the crystal's structure and ground state.", "With spin–orbit coupling a gap in r²SCAN+rVV10 is usually too narrow, so it needn't be nearer the real one than the gap without."], "caution": "Some of these results are doubtful; see the notes after them.", "structure": {"cell": {"a": 3.478, "c": 27.865}, "sites": [["W", "1a", 0, 0, 0], ["W", "2h", "1/3", "2/3", 0.2572], ["Mo", "1b", 0, 0, 0.5], ["Te", "2g", 0, 0, 0.1918], ["Te", "2g", 0, 0, 0.3227], ["Te", "2h", "1/3", "2/3", 0.0654], ["Se", "2h", "1/3", "2/3", 0.4424]], "relaxed_in": "r²SCAN+rVV10", "starting_structure": "a calculated one from the Alexandria database"}, "values": {"conductivity_W_per_m_K": 22, "conductivity_by_axis_W_per_m_K": {"a": 32, "b": 32, "c": 1.1}, "isotopically_pure_conductivity_W_per_m_K": 23, "conductivity_in_100_nm_grains_W_per_m_K": 9.7, "conductivity_by_axis_within_one_100_nm_grain_W_per_m_K": {"a": 14, "b": 14, "c": 0.29}, "frequency_below_which_heat_is_carried_in_100_nm_grains_cm-1": {"50%": 68, "90%": 115}, "percent_of_heat_by_the_lowest_three_branches_in_100_nm_grains": 25, "lattice_thermal_diffusivity_mm2_per_s": 14, "isochoric_heat_capacity_MJ_per_m3_K": 1.61, "heat_carriers": {"median_free_path_nm": 130, "median_speed_km_per_s": 2.3, "median_lifetime_ps": 48, "percent_of_heat_capacity_that_carries_half_the_heat": 2.9}, "heat_carriers_along_the_best_direction": {"median_speed_km_per_s": 1.9, "median_lifetime_ps": 47, "percent_of_heat_capacity_that_carries_half_the_heat": 1.9}, "heat_carriers_along_the_worst_direction": {"median_speed_km_per_s": 1.3, "median_lifetime_ps": 170, "percent_of_heat_capacity_that_carries_half_the_heat": 0.03}, "frequency_below_which_heat_is_carried_cm-1": {"50%": 50, "90%": 95}, "percent_of_heat_by_frequency_cm-1": {"0 to 20": 5, "20 to 40": 33, "40 to 60": 24, "60 to 80": 20, "80 to 100": 10, "100 to 120": 4, "over 120": 4}, "percent_of_heat_by_branch": {"1": 9, "2": 9, "3": 8, "4": 8, "5": 7, "6": 6, "7 to 36": 54}, "modes_that_carry_the_most_heat": [{"branch": 8, "at": "q = (1/15, 0, 1/3)", "equivalent_wavevectors": 12, "frequency_cm-1": 30, "speed_km_per_s": 3.6, "lifetime_ps": 170, "percent_of_heat": 4.9}, {"branch": 7, "at": "q = (1/15, 0, 0)", "equivalent_wavevectors": 6, "frequency_cm-1": 30, "speed_km_per_s": 3.8, "lifetime_ps": 210, "percent_of_heat": 3.9}, {"branch": 3, "at": "q = (1/15, 0, 1/3)", "equivalent_wavevectors": 12, "frequency_cm-1": 20, "speed_km_per_s": 2.5, "lifetime_ps": 230, "percent_of_heat": 2.8}, {"branch": 2, "at": "q = (1/15, 0, 0)", "equivalent_wavevectors": 6, "frequency_cm-1": 20, "speed_km_per_s": 2.5, "lifetime_ps": 270, "percent_of_heat": 2.1}, {"branch": 9, "at": "q = (1/15, 0, 1/3)", "equivalent_wavevectors": 12, "frequency_cm-1": 32, "speed_km_per_s": 3.2, "lifetime_ps": 130, "percent_of_heat": 2.1}, {"branch": 12, "at": "q = (1/15, 0, 1/3)", "equivalent_wavevectors": 12, "frequency_cm-1": 40, "speed_km_per_s": 3.6, "lifetime_ps": 97, "percent_of_heat": 2.0}, {"branch": 9, "at": "q = (1/15, 1/15, 1/3)", "equivalent_wavevectors": 12, "frequency_cm-1": 49, "speed_km_per_s": 3.3, "lifetime_ps": 110, "percent_of_heat": 2.0}, {"branch": 10, "at": "q = (1/15, 1/15, 1/3)", "equivalent_wavevectors": 12, "frequency_cm-1": 50, "speed_km_per_s": 3.1, "lifetime_ps": 90, "percent_of_heat": 1.3}], "heat_capacity_weighted_anharmonic_linewidth_percent_of_frequency": 0.33, "cubic_forces_at_classical_thermal_displacements_percent_of_harmonic": 13, "four_phonon_percent_of_heat_carrying_phonons_scattering": 3, "tunnelling_percent_of_conductivity": 0}, "ground_state": {"method": "r²SCAN+rVV10", "program": "dft", "energy_above_hull_meV_per_atom": 59, "magnetic_order": "none"}, "notes_on_the_results": {"notes": ["The force constants were fitted to the forces in 90 randomly displaced supercells, without the long-range forces of Born charges, which couldn't be calculated.", "The conductivity would be 4% higher without four-phonon scattering, and 10% lower in the relaxation-time approximation.", "Our own correction for the longest sound waves, which phono3py's mesh samples poorly, gives 8% of the conductivity.", "By the fitted force constants, the lowest optical mode at Γ is 15 cm⁻¹, moving the atoms mostly perpendicular to c, with 58% of its kinetic energy on Te (29% on Te2 and 29% on Te1) and 42% on W (42% on W2); and the lowest mode of the waves that double the cell, at A, is 8 cm⁻¹, moving the atoms mostly perpendicular to c, with 58% of its kinetic energy on Te (27% on Te3 and 16% on Te1) and 42% on W (22% on W2 and 20% on W1). Under 40 cm⁻¹ the fit can be off by tens of cm⁻¹, and can hide a weak instability. A mode can be low because its atoms are heavy, so these shares needn't show which atom is held most loosely.", "In its harmonic spectrum, by frozen waves, a mode at Γ or on the zone's boundary is too soft, beside the calculation's noise, to be sure of its frequency or that it's real.", "The remaining notes are on the crystal's structure and ground state.", "In r²SCAN+rVV10, a gap as narrow as this crystal's is often half the real one, or less."]}, "run_times": {"this_property": ["Drawing of randomly displaced supercells: 1 s on 4 vCPUs (AMD EPYC).", "r²SCAN+rVV10 single point, 94 runs: from 15 s (36 atoms, 16 k-points) to 3.1 min (60 atoms, 48 k-points) on 16 vCPUs (Intel Xeon), summing to 86 min.", "phono3py and FourPhonon, phonon Boltzmann transport with three-phonon scattering and randomly sampled four-phonon processes, after a fit of force constants to given forces (12 atoms, 675 three-phonon q-points): 3.6 min on 16 vCPUs (Intel Xeon).", "Together these used 24 vCPU-hours."]}}